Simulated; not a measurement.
{"formula": "MnPdCu4", "space_group": "C2/m", "property": "electric field gradients and quadrupole couplings", "method": {"name": "r²SCAN", "program": "our DFT code", "known_error": "In our tests on 74 crystals, none a known magnet or with a U, 83 quadrupole couplings lay typically 10% from the measured ones, but small ones can be far off, and in four salts with nearly degenerate d orbitals Fe's Mössbauer splittings were mostly 1.6 to 3 times too large."}, "notes": ["The gradients are for atoms at rest. Vzz is the tensor's principal value of largest size. A coupling is the size of eQVzz/h, for the isotope's tabulated quadrupole moment Q (Stone, IAEA, INDC(NDS)-0833, 2021). A site's number counts its element's sites in the structure's order.", "The gradient at Pd is what is left of large parts that cancel. In our repeats of gradients over 0.3 × 10²¹ V/m² that passed our other checks, our DFT code's and VASP's sizes differed by over a quarter at 3 of 36 sites of Pd and 12 of 55 of Pt.", "The gradients are those of the magnetic state, whose order, uneven filling of the orbitals or slight distortion can give a site a gradient or an asymmetry that the structure's symmetry forbids. Where it makes a site's atoms differ, the largest is given. An NQR line leaves out the hyperfine field of that order, which would split it.", "The remaining notes are on the crystal's structure and ground state.", "r²SCAN can give a metal moments that are too large, or that the real one lacks, and can choose the wrong order."], "caution": "Some of these results are doubtful; see the notes after them.", "values": {"sites": {"Mn": {"Vzz_1e21_V_per_m2": -1.26, "asymmetry": 0.24, "isotope": "55Mn", "quadrupole_coupling_size_MHz": 10.1, "highest_NQR_line_MHz": 2.98}, "Pd": {"Vzz_1e21_V_per_m2": 3.81, "asymmetry": 0.62, "isotope": "105Pd", "quadrupole_coupling_size_MHz": 60.7, "highest_NQR_line_MHz": 17.1}, "Cu1": {"Vzz_1e21_V_per_m2": 1.67, "asymmetry": 0.0, "Vzz_axis": "at 81° to its shortest bond (to Cu)", "isotope": "63Cu", "quadrupole_coupling_size_MHz": 8.87, "highest_NQR_line_MHz": 4.43}, "Cu2": {"Vzz_1e21_V_per_m2": -1.93, "asymmetry": 0.48, "Vzz_axis": "at 46° to its shortest bond (to Cu)", "isotope": "63Cu", "quadrupole_coupling_size_MHz": 10.3, "highest_NQR_line_MHz": 5.32}}}, "structure": {"cell": {"a": 8.373, "b": 3.652, "c": 5.239, "beta": 108.84}, "sites": [["Mn", "2a", 0, 0, 0], ["Pd", "2c", 0, 0, 0.5], ["Cu", "4i", 0.3291, 0, 0.1636], ["Cu", "4i", 0.3303, 0, 0.6669]], "relaxed_in": "r²SCAN", "starting_structure": "a calculated one from the Alexandria database"}, "ground_state": {"method": "r²SCAN", "program": "our DFT code", "energy_above_hull_meV_per_atom": 77, "magnetic_order": "ferromagnetic"}, "notes_on_the_results": {"notes": ["By Löwdin's projections, Cu1's d orbitals hold 9.77 electrons, and dxy + dx²−y² − (dxz + dyz)/2 − dz² is +0.01, with z along the axis of Vzz; Cu2's d orbitals hold 9.78 electrons, and dxy + dx²−y² − (dxz + dyz)/2 − dz² is −0.01, with z along the axis of Vzz. These counts move charge from anions to cations, so they compare only between sites with like neighbours, and to about 0.03 electron. A positive imbalance makes Vzz more positive, but uneven p orbitals, which aren't counted, often outweigh it.", "At Mn and Pd, a coarser mesh of k-points may change the gradient by up to a quarter, or by 0.04 × 10²¹ V/m² where it is small."]}, "run_times": {"this_property": ["Our DFT code, r²SCAN single point with electric field gradients, 2 runs (6 atoms, spin-polarised): 82 s (2,304 k-points) and 3.1 min (5,808 k-points) on 16 vCPUs (AMD EPYC).", "Our DFT code, r²SCAN single point (6 atoms, 1,176 k-points, spin-polarised): 42 s on 16 vCPUs (AMD EPYC).", "Together these used 83 vCPU-minutes."]}}